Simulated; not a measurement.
{"formula": "FeBe12", "space_group": "I4/mmm", "property": "Bader charges", "method": {"name": "r²SCAN, with Bader's analysis of the density", "program": "our DFT code", "known_error": "In our tests on over 100 crystals, our DFT code's and VASP's mean charges of an element differed by 0.01 e in the median, and by about 0.3 e at most, in perchlorates, where our DFT code's match a calculation with all the electrons."}, "notes": ["Sites are numbered by element in the order of the structure's list, and are given only where an element's atoms differ by 0.05 e or more.", "A Bader charge is not an oxidation state: in a salt it's usually smaller, and in an alloy it also counts how the atoms share the space.", "Our own script averages the atoms' charges, and gives any maximum of the density on a bond between two like atoms of a non-metal or metalloid to those atoms.", "Electrons between the atoms, as in an electride, count as an atom's unless the density has a maximum there.", "The remaining notes are on the crystal's structure and ground state.", "r²SCAN puts the magnetic metals Cr, Fe and Co too low in energy beside many of their compounds, so one that has been made can seem unstable, most of all where that element is among its competing phases.", "A non-collinear magnetic order, of which none was calculated, may be lower.", "r²SCAN can give a metal moments that are too large, or that the real one lacks, and can choose the wrong order."], "structure": {"cell": {"a": 7.181, "c": 4.101}, "sites": [["Fe", "2a", 0, 0, 0], ["Be", "8f", 0.25, 0.25, 0.25], ["Be", "8i", 0.3457, 0, 0], ["Be", "8j", 0.2877, 0.5, 0]], "relaxed_in": "r²SCAN", "starting_structure": "a calculated one from the Materials Project"}, "values": {"mean_charges_e": {"Fe": -0.16, "Be": 1.16}, "charges_of_unlike_sites_e": {"Be1": 1.14, "Be2": 1.11, "Be3": 1.22}, "mean_basin_volumes_Å3": {"Fe": 13.5, "Be": 3.5}, "electrons_outside_the_atoms_per_formula_unit": 13.72}, "ground_state": {"method": "r²SCAN", "program": "our DFT code", "energy_above_hull_meV_per_atom": 45, "magnetic_order": "antiferromagnetic"}, "notes_on_the_results": {"notes": ["The density has maxima away from the nuclei, whose 13.72 electrons per formula unit belong to no atom.", "The basins leave out 47% of the cell, where the density is under 0.001 electrons per bohr³ or belongs to no atom."]}, "run_times": {"this_property": ["Our DFT code, r²SCAN single point with Bader charges (52 atoms, 6×6×6 k-mesh, spin-polarised): 3.9 min on 16 vCPUs (AMD EPYC)."]}}